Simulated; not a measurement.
{"formula": "Mn7SiO12", "space_group": "I4_1/acd", "property": "relaxed structure and ground state", "method": {"name": "BLYP", "program": "dft", "in_general": "The crystal is relaxed with density functional theory in a plane-wave PAW code, using BLYP, a GGA functional, with spin. DFT starts from a learned potential's guess (PET-MAD or PET-OMat) where that lies near the starting structure, and from the starting structure too where the guess goes far. A few collinear magnetic orders are tried wherever a moment survives, and the relaxation keeps the starting symmetry unless such an order lowers it. All this is at 0 K, for perfectly ordered crystals, without zero-point energy, spin–orbit coupling, a Hubbard U or long-range dispersion forces.", "caveats": ["The ground state's runs didn't search the filling of the open d or f shell, so a state of lower energy, perhaps with a gap, may have been missed."]}, "values": {"volume_Å3_per_atom": 10.93, "density_g_per_cm3": 4.59, "formation_energy_eV_per_atom": -1.92, "band_gap_eV": 0.0, "magnetic_order": "ferrimagnetic", "net_spin_moment_μB_per_formula_unit": 13.0, "largest_atomic_spin_moment_μB": 3.83}, "structure": {"origin_choice": 2, "cell": {"a": 9.621, "c": 18.899}, "sites": [["Mn", "8b", 0, 0.25, 0.125], ["Mn", "16c", 0, 0, 0], ["Mn", "16e", 0.0392, 0, 0.25], ["Mn", "16f", 0.2298, 0.4798, 0.125], ["Si", "8a", 0, 0.25, 0.375], ["O", "32g", 0.071, 0.1308, 0.9256], ["O", "32g", 0.0933, 0.1028, 0.6922], ["O", "32g", 0.1488, 0.064, 0.0554]], "relaxed_in": "BLYP", "starting_structure": "a measured one from the Crystallography Open Database", "before_relaxation": {"space_group": "I4_1/acd", "origin_choice": 2, "cell": {"a": 9.427, "c": 18.695}, "sites": [["Mn", "8b", 0, 0.25, 0.125], ["Mn", "16c", 0, 0, 0], ["Mn", "16e", 0.0337, 0, 0.25], ["Mn", "16f", 0.2326, 0.4826, 0.125], ["Si", "8a", 0, 0.25, 0.375], ["O", "32g", 0.078, 0.134, 0.9254], ["O", "32g", 0.105, 0.1003, 0.6961], ["O", "32g", 0.1452, 0.0734, 0.0568]]}}, "measured": ["Measured at an unlisted temperature: a = 9.427 Å and c = 18.695 Å (Miletich et al., Physics and Chemistry of Minerals, 1998; COD 9006542). The relaxed volume is 5.3% larger. In the measured cell, the relaxed fractional coordinates put every atom within 0.14 Å of its measured place."], "notes_on_the_results": {"notes": ["Relaxed Mn₇SiO₁₂: space group I4_1/acd, 80 atoms in the primitive cell, 10.93 Å³ per atom, 4.59 g/cm³", "Neighbours: Mn1 has 8 O (4 at 2.10 and 4 at 2.64 Å). Mn2 and Mn4 have 6 O (4 at 1.88 to 2.01 and 2 at 2.32 to 2.34 Å) [MnO₆ octahedron, uneven bonds, angles 82 to 100°]. Mn3 has 6 O (2 at 1.95, 2 at 2.01 and 2 at 2.35 Å). Si has 4 O at 1.64 Å [SiO₄ tetrahedron]. O1 has 1 Si at 1.64 Å and 3 Mn (1 at 2.01, 1 at 2.32 and 1 at 2.35 Å). O2 has 4 Mn at 1.95 to 2.34 Å. O3 has 4 Mn (3 at 1.88 to 2.01 and 1 at 2.64 Å). The shortest Mn–Mn distance is 3.13 Å and Mn–Si 3.37 Å.", "Formation energy: −1.920 eV per atom, from α-Mn (space group I-43m, taken as ferrimagnetic, unlike the real metal), Si (space group Fd-3m) and O₂ molecules.", "Magnetism: undecided, since the lowest states are too close to rank with confidence. One has opposed spins and no net moment, and the results here are for another, which is ferrimagnetic, with a net moment of 13.00 μB per formula unit (μ₀M = 0.693 T). Spins are parallel out to 3.13 Å, and opposed in all of the Mn2–Mn3 pairs at 3.15 Å and in all of the Mn2–Mn4 pairs at 3.24 Å. The moments within atomic spheres, whose radii are about 0.4 of each atom's shortest bond and so grow with it, are Mn1 3.83, Mn2 −2.99, Mn3 3.28, Mn4 3.24, O1 0.07 μB.", "This is the lowest state found from 81 collinear starts. On the structure relaxed from parallel spins, rougher runs with fewer k-points give the states these energies in meV per Mn, by the share of pairs that are opposed: this order (none of Mn1–Mn4 at 3.14 Å, all of Mn2–Mn3 at 3.16 Å, all of Mn2–Mn4 at 3.25 Å and all at 3.53 Å), −23; none of Mn1–Mn4 at 3.14 Å, none of Mn2–Mn3 at 3.16 Å, half of Mn2–Mn4 at 3.25 Å and half at 3.53 Å, −21; 1/4 of Mn1–Mn4 at 3.14 Å, 3/4 of Mn2–Mn3 at 3.16 Å, all of Mn2–Mn4 at 3.25 Å and half at 3.53 Å, −19.3; all of Mn1–Mn4 at 3.14 Å, 1/4 of Mn2–Mn3 at 3.16 Å, half of Mn2–Mn4 at 3.25 Å and half at 3.53 Å, −16.2; parallel, 0. With each relaxed and with the full k-points, this state lies 30 meV per Mn below parallel spins. The list leaves out further states, from −18.8 up.", "Band gap (BLYP): none, or under 0.05 eV, as the valence and conduction bands touch or nearly do. They are at most 0.04 eV apart, and the search goes no further. The density of states at the Fermi level, averaged over about 0.1 eV, is 0.02 per eV per atom. Its spin polarisation is 95%, in favour of the majority spin. It is a half-metal: the minority spin has a gap of 0.92 eV, with the Fermi level 0.77 eV above the gap's lower edge."]}, "run_times": {"this_calculation": ["The learned potential PET-OMat, first guess at the structure, which DFT may not use (80 atoms): 14 s on 4 vCPUs (AMD EPYC).", "BLYP single point, 86 runs (spin-polarised): from 13 s (80 atoms, 16 k-points, light settings) to 3.0 min (80 atoms, 4×4×4 k-mesh) on 16 vCPUs, summing to 65 min.", "BLYP relaxation, 3 runs (80 atoms, spin-polarised, 7 steps): from 77 s to 4.5 min (both of those: 3×3×3 k-mesh) on 16 vCPUs, summing to 7.6 min.", "BLYP single point with band energies, 2 runs (80 atoms, 5×5×5 k-mesh, spin-polarised): 70 s (bands at 11 k-points) and 2.5 min (bands at 49 k-points) on 16 vCPUs (AMD EPYC).", "Together these used 20 vCPU-hours."]}}